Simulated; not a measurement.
{"formula": "BaSrZr2O6", "space_group": "Cmmm", "property": "Seebeck coefficient against doping and temperature", "of": {"carriers": "holes"}, "method": {"name": "Boltzmann equation at a constant relaxation time, on r²SCAN's bands with spin–orbit coupling", "program": "The DFT code and BoltzTraP2 26.3.1", "known_error": "In our only tests with gaps over 1 eV in r²SCAN, on three oxides and TiCoSb, whose gaps reach 2.2 eV, it fell short of all 14 measured coefficients, typically by a third."}, "notes": ["BoltzTraP2 interpolated the bands from 317 k-points that symmetry leaves distinct, and misses further points near the edges by about 2 meV.", "Each mass is that of one parabolic band with as many holes and the same conductivity or Seebeck coefficient.", "The values without an axis are for grains of all orientations side by side.", "While one sign of carrier conducts, the coefficient depends on how the relaxation time changes with energy, and not on its length. The second set of values has scattering in proportion to the density of states, which in doped crystals missed measurements by more, nearly always falling short, and sometimes had the wrong sign.", "Doping only moves the Fermi level in the static crystal's bands, which is crude at 10²¹ per cm³. Phonon drag and polarons are left out, and whether the crystal can be so doped or so heated isn't calculated.", "The remaining notes are on the crystal's structure and ground state.", "The gap in r²SCAN is typically 20 to 30% too narrow, by our tests."], "caution": "Some of these results are doubtful; see the notes after them.", "values": {"net_doping_per_cm3": [1e+18, 1e+19, 1e+20, 1e+21], "seebeck_coefficient_microvolt_per_K": {"300 K": [673, 476, 290, 141], "600 K": [799, 601, 404, 218], "900 K": [855, 657, 459, 265]}, "seebeck_coefficient_with_scattering_by_density_of_states_microvolt_per_K": {"300 K": [548, 351, 171, 74], "600 K": [698, 500, 307, 147], "900 K": [777, 579, 383, 202]}, "seebeck_coefficient_by_axis_microvolt_per_K": {"a": {"300 K": [738, 540, 343, 159], "600 K": [825, 627, 429, 234], "900 K": [870, 672, 473, 277]}, "b": {"300 K": [659, 462, 278, 137], "600 K": [798, 600, 404, 222], "900 K": [859, 661, 463, 271]}, "c": {"300 K": [663, 466, 280, 134], "600 K": [787, 589, 392, 208], "900 K": [843, 645, 447, 254]}}, "conductivity_over_relaxation_time_1e18_per_ohm_m_s": {"300 K": [0.013, 0.13, 1.3, 12], "600 K": [0.011, 0.11, 1.1, 11], "900 K": [0.01, 0.1, 1.0, 10]}, "conductivity_over_relaxation_time_by_axis_1e18_per_ohm_m_s": {"a": {"300 K": [0.0062, 0.063, 0.66, 7.7], "600 K": [0.0074, 0.074, 0.75, 7.7], "900 K": [0.0075, 0.075, 0.75, 7.5]}, "b": {"300 K": [0.014, 0.14, 1.3, 11], "600 K": [0.011, 0.11, 1.1, 10], "900 K": [0.01, 0.1, 1.0, 10]}, "c": {"300 K": [0.02, 0.2, 1.9, 16], "600 K": [0.016, 0.16, 1.5, 14], "900 K": [0.013, 0.13, 1.3, 13]}}, "fermi_level_below_the_valence_band_top_eV": {"300 K": [-0.13, -0.07, 0.0, 0.08], "600 K": [-0.33, -0.21, -0.09, 0.04], "900 K": [-0.56, -0.38, -0.2, -0.01]}, "conductivity_mass_in_electron_masses": {"300 K": [2.1, 2.1, 2.2, 2.4], "600 K": [2.5, 2.5, 2.5, 2.6], "900 K": [2.7, 2.7, 2.7, 2.8]}, "seebeck_mass_in_electron_masses": {"300 K": [4.0, 4.1, 4.4, 5.6], "600 K": [5.3, 5.3, 5.4, 5.6], "900 K": [5.5, 5.5, 5.5, 5.5]}, "highest_power_factor_over_relaxation_time_1e10_W_per_m_K2_s": {"300 K": 23, "600 K": 52, "900 K": 71}, "doping_at_that_power_factor_per_cm3": {"300 K": 1e+21, "600 K": 1e+21, "900 K": 1e+21}, "seebeck_coefficient_at_that_power_factor_microvolt_per_K": {"300 K": 141, "600 K": 218, "900 K": 265}, "gap_of_these_bands_eV": 3.72}, "structure": {"cell": {"a": 8.279, "b": 8.332, "c": 4.196}, "sites": [["Ba", "2a", 0, 0, 0], ["Sr", "2b", 0.5, 0, 0], ["Zr", "4f", 0.25, 0.25, 0.5], ["O", "4e", 0.25, 0.25, 0], ["O", "4h", 0.2881, 0, 0.5], ["O", "4j", 0, 0.218, 0.5]], "relaxed_in": "r²SCAN", "starting_structure": "a calculated one from the Materials Project"}, "ground_state": {"method": "r²SCAN", "program": "dft", "energy_above_hull_meV_per_atom": 22, "magnetic_order": "none"}, "notes_on_the_results": {"notes": ["The bands have a gap of 3.72 eV, against a gap of 3.74 eV without spin–orbit coupling.", "Within 0.3 eV of their top, the valence bands have maxima at the zone-boundary point k = (0, 0, 0.5) (one valley), at the zone-boundary point k = (0, 0, 0.5) (one valley, 0.04 eV lower), at the zone-boundary point k = (0, 0, 0.5) (one valley, 0.06 eV lower), at the zone-boundary point k = (0, 1, 0.5) (one valley, 0.14 eV lower) and further off at other points. Here k is in the reciprocal axes of the conventional cell. Valleys with a barrier of under 15 meV between them count as one.", "The highest power factor is sought among the dopings of 10¹⁷ to 10²¹ per cm³ that give the coefficient the carriers' own sign, and leave the Fermi level within 0.5 eV of the gap. At 300, 600 and 900 K it is still rising at one of those limits."]}, "run_times": {"this_property": ["r²SCAN+SOC single point with band energies, 3 runs (10 atoms, 64 k-points): from 14 s (bands at 82 k-points) to 25 s (bands at 221 k-points) on 16 vCPUs, summing to 56 s.", "BoltzTraP2, band interpolation and Boltzmann transport (10 atoms, 13 bands, 317 irreducible k-points): 7 s on 4 vCPUs (AMD EPYC).", "BoltzTraP2, band interpolation and search for valleys (10 atoms, 13 bands, 317 irreducible k-points): 3 s on 4 vCPUs (AMD EPYC).", "Together these used 16 vCPU-minutes."]}}